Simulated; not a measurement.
{"series": "Reduction of Cr(VI) with 1 × chloride, at a net charge of q, to Cr(III), with a proton for each electron", "what_changes": "the net charge q, by protons", "about": "These values are gathered from the members' own records, and the series may have further members that aren't given here. A pair of members is compared in the methods that have both. The methods disagree on it if two put it in opposite orders, each by more than any stated margin, and it's otherwise too close to tell if one is within that margin. Signs are counted likewise. A percentage is null where the mean size is within the margin. Agreement between methods doesn't show that they're right.", "quantities": [{"quantity": "standard potential against the hydrogen electrode, in V, with no outer waters", "methods_and_checks": ["Single points in def2-TZVPD and SMD water, with any CCSD(T) in a local approximation (DLPNO) and near its basis limit, on B3LYP-D4's structures and vibrations of the lowest forms that a learned potential proposed, at 25 °C. Each species' form was chosen by ωB97M-V, allowing for outer waters, and so needn't be its lowest without them, or in another method. Against 76 potentials that were measured, or follow from measured constants, ωB97M-V's values with no outer waters were 0.47 V off on average (83% of their mean size), with a mean error of +0.43. The other methods' average misses were: PBE0-D3(BJ) 0.36, r²SCAN-D4 0.27, LC-ωPBE-D3(BJ) 0.44, CCSD(T) 0.29 (on 12). Between like-charged cases that differ only in the ion or the ligand, the 104 changes were off by 29% of their measured mean size, and 99% of the 83 of 0.2 V or more had the right sign. Within one oxidation state, the 46 changes were off by 18% of their measured mean size, and 100% of the 35 of 0.2 V or more had the right sign. The check of ωB97M-V, whose marks were 0.3 V, 50% and 85%, was missed."], "members": [{"member": "q = 0", "note": "[CrO₂Cl(OH)] + 2 H₂O + 3 H⁺ + 3 e⁻ ⇌ [CrCl(OH)₂(H₂O)₃].", "ωB97M-V": 1.52, "PBE0-D3(BJ)": 1.34, "r²SCAN-D4": 0.84, "LC-ωPBE-D3(BJ)": 1.43}, {"member": "q = −1", "note": "[CrO₃Cl]⁻ + 2 H₂O + 3 H⁺ + 3 e⁻ ⇌ [CrCl(OH)₃(H₂O)₂]⁻.", "ωB97M-V": 1.17, "PBE0-D3(BJ)": 0.98, "r²SCAN-D4": 0.49, "LC-ωPBE-D3(BJ)": 1.07}], "agreement": {"margin": 0.05, "all methods": {"on_each_member's_sign": {"agree": 2, "disagree": 0}, "on_each_pair's_order": {"agree": 1, "disagree": 0}}, "PBE0-D3(BJ) against ωB97M-V": {"on_each_member's_sign": {"agree": 2, "disagree": 0}, "on_each_pair's_order": {"agree": 1, "disagree": 0}, "mean_difference": -0.185, "mean_absolute_difference_as_percent_of_the_mean_size": 13.8, "mean_absolute_difference_in_changes_between_members_as_percent_of_their_mean_size": 2.9}, "r²SCAN-D4 against ωB97M-V": {"on_each_member's_sign": {"agree": 2, "disagree": 0}, "on_each_pair's_order": {"agree": 1, "disagree": 0}, "mean_difference": -0.68, "mean_absolute_difference_as_percent_of_the_mean_size": 50.6, "mean_absolute_difference_in_changes_between_members_as_percent_of_their_mean_size": 0.0}, "LC-ωPBE-D3(BJ) against ωB97M-V": {"on_each_member's_sign": {"agree": 2, "disagree": 0}, "on_each_pair's_order": {"agree": 1, "disagree": 0}, "mean_difference": -0.095, "mean_absolute_difference_as_percent_of_the_mean_size": 7.1, "mean_absolute_difference_in_changes_between_members_as_percent_of_their_mean_size": 2.9}}}]}